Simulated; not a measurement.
{"formula": "Sr2CeTcO6", "space_group": "P2_1/c", "property": "refractive index and optical absorption", "method": {"name": "r²SCAN by independent particles, moved to HSE06's gap, without excitons, local fields, phonons or spin–orbit coupling", "program": "dft", "known_error": "We have no test on magnets, and in our tests on 54 other crystals with direct gaps over 1.2 eV, it missed the refractive index measured below the gap by 3% on average."}, "notes": ["The onsets share the error of HSE06's gap. In our one test on a magnet of a 4d or 5d metal HSE06's gap was about 2 eV wider than the measured one, and in 44 magnetic insulators of 3d metals it missed by 0.7 eV on average.", "Coordinates of k are in the reciprocal axes of the conventional cell.", "The remaining notes are on the crystal's structure and ground state.", "r²SCAN can choose the wrong magnetic order, or give one to a crystal that really has none."], "caution": "Some of these results are doubtful; see the notes after them.", "structure": {"cell": {"a": 5.831, "b": 5.897, "c": 10.084, "beta": 124.92}, "sites": [["Sr", "4e", 0.2606, 0.0385, 0.7509], ["Ce", "2a", 0, 0, 0], ["Tc", "2d", 0.5, 0, 0.5], ["O", "4e", 0.1827, 0.0226, 0.2638], ["O", "4e", 0.2679, 0.6997, 0.0426], ["O", "4e", 0.3471, 0.2239, 0.0435]], "relaxed_in": "r²SCAN", "starting_structure": "a calculated one from the Alexandria database"}, "values": {"refractive_index_at_long_wavelengths": 2.21, "electronic_permittivity": 4.89, "refractive_index_at_589_nm": 2.34, "birefringence_at_long_wavelengths": 0.005, "birefringence_at_589_nm": 0.006, "abbe_number": null, "onset_of_direct_absorption_at_1_per_μm_eV": 2.87, "onset_above_band_gap_eV": 0.37, "onset_of_direct_absorption_at_10_per_μm_eV": 3.16, "direct_absorption_at_589_nm_per_μm": 0, "efficiency_of_an_ideal_solar_cell_0.5_μm_thick_by_direct_absorption_percent": 6.0}, "ground_state": {"method": "r²SCAN", "program": "dft", "energy_above_hull_meV_per_atom": 34, "magnetic_order": "antiferromagnetic"}, "notes_on_the_results": {"notes": ["Every transition is moved up by 1.64 eV, which makes the least direct gap 2.63 eV, as in HSE06. The band gap in HSE06 is 2.49 eV, and without phonons nothing is absorbed between the two.", "The transition across r²SCAN's least direct gap, at the zone-boundary point k = (0.5, 0.5, 0), is forbidden or nearly so: its Kane energy 2|p|²/m is under 0.01 eV. No transition at that point up to 3.0 eV higher has a mean Kane energy of 1 eV.", "Some polarisation reaches 1 per μm at 2.86 eV, and at 2.97 eV all of them do, a spread of 0.12 eV. The first polarisation lies at 4° from a and the last nearly perpendicular to the ab plane, 85° apart.", "Up to 10 eV, the mean ε₂, smoothed by 0.1 eV, has 5 peaks, of which the lowest in energy and the most prominent are 5.3 at 3.3 eV, 1.3 at 4.3 eV, 4.7 at 6.6 eV and 5.9 at 9.1 eV.", "The mean index rises by 0.1532 from 656 to 486 nm, for an Abbe number of 8.8, which doesn't count, since the crystal absorbs at or near those wavelengths.", "Sunlight (AM1.5G) offers 6.3 mA/cm² above the band gap of 2.49 eV, of which a film 500 nm thick on a mirror, with no reflection at its front, absorbs 3.0 by direct transitions. With only the radiative loss of a perfect absorber with that gap, a film's efficiency would be 6.0%. That is as uncertain as the absorption near the edge.", "The shift exceeds the gap that it corrects, so the strength of the absorption near the edge is uncertain. Where that absorption is strong, the index is uncertain too, even at long wavelengths. In a magnet one shift for all transitions is crude, and those within an ion's own shell, which colour many such crystals, are missing. r²SCAN misplaces the f levels of Ce, so the transitions from or to them are unreliable.", "The remaining notes are on the crystal's structure and ground state.", "Without a U, the gap in r²SCAN of a compound with moments on an open d shell can be several times too narrow."]}, "run_times": {"this_property": ["HSE06 single point with band energies (20 atoms, 24 k-points, bands at 6 k-points, spin-polarised): 8.0 min on 16 vCPUs (Intel Xeon).", "r²SCAN single point with independent-particle optics, 2 runs (20 atoms, 150 k-points, spin-polarised): 2.7 min (1 k-point for the optics, 81 empty bands) and 69 min (115 empty bands, k·p interpolation between the k-points) on 16 vCPUs (Intel Xeon).", "Together these used 21 vCPU-hours."]}}